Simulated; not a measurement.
{"formula": "VCuSi", "space_group": "Pnma", "property": "Bader charges", "method": {"name": "r²SCAN, with Bader's analysis of the density", "program": "our DFT code", "known_error": "In our tests on over 100 crystals, our DFT code's and VASP's mean charges of an element differed by 0.01 e in the median, and by about 0.3 e at most, in perchlorates, where our DFT code's match a calculation with all the electrons."}, "notes": ["A Bader charge is not an oxidation state: in a salt it's usually smaller, and in an alloy it also counts how the atoms share the space.", "Our own script averages the atoms' charges, and gives any maximum of the density on a bond between two like atoms of a non-metal or metalloid to those atoms.", "Electrons between the atoms, as in an electride, count as an atom's unless the density has a maximum there."], "caution": "The crystal's structure or ground state is in some doubt; see the notes after the results.", "structure": {"cell": {"a": 6.076, "b": 3.512, "c": 7.126}, "sites": [["V", "4c", 0.0263, 0.25, 0.1611], ["Cu", "4c", 0.1435, 0.25, 0.559], ["Si", "4c", 0.2665, 0.25, 0.8626]], "relaxed_in": "r²SCAN", "starting_structure": "a calculated one from the Alexandria database"}, "values": {"mean_charges_e": {"V": 1.01, "Cu": -0.41, "Si": -0.6}, "mean_basin_volumes_Å3": {"V": 10.7, "Cu": 12.4, "Si": 15.0}}, "ground_state": {"method": "r²SCAN", "program": "our DFT code", "energy_above_hull_meV_per_atom": 59, "magnetic_order": "antiferromagnetic"}, "notes_on_the_results": {"notes": ["The remaining notes are on the crystal's structure and ground state.", "Only some starts reach its moments, and DFT often gives such a metal moments that the real one lacks, so this one's may not be real.", "In its magnetic order, a distortion shifts atoms by up to 0.01 Å, which is averaged out in the structure that is given."]}, "run_times": {"this_property": ["Our DFT code, r²SCAN single point with Bader charges (24 atoms, 288 k-points, spin-polarised): 3.3 min on 16 vCPUs (AMD EPYC)."]}}